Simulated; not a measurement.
{"formula": "BaSnSi3O9", "space_group": "P-6c2", "property": "Pockels effect", "method": {"name": "r²SCAN perturbation theory for χ⁽²⁾, the Raman tensors, the Born charges and the vibrations at Γ, in a clamped cell at 0 K and at low optical frequency", "program": "The DFT code, with our own scripts for combining those by Veithen, Gonze and Ghosez's formula", "known_error": "In our tests on ten bulk crystals with gaps over 1.5 eV in r²SCAN, a main entry was typically 16% from the measured one and 0.6 to 1.3 times it, but three or four times off against films of AlN and GaN, and other entries were rougher."}, "notes": ["r is in Voigt's notation, with x along a and z along c. Symmetry gives the entries that aren't listed, and all change sign in the inverted crystal.", "Each largest value is over all polarisations of the light and directions of the field. The field's sense, which isn't given, is the one that makes r positive, and its parts' signs follow that.", "A field E changes the refractive index n by −n³rE/2.", "The values leave out spin–orbit coupling.", "The remaining notes are on the crystal's structure and ground state.", "The gap in r²SCAN is typically 20 to 30% too narrow, by our tests."], "values": {"largest_r_pm_per_V": 1.01, "largest_n3r_pm_per_V": 4.66, "largest_n3r_over_the_permittivity_along_the_field_pm_per_V": 0.65, "of_the_largest_r": {"light_polarised": "along a", "field": "at θ = 90° from z and φ = 90° from x", "electrons_part_pm_per_V": 0.31, "ions_part_pm_per_V": 0.7, "clamped_permittivity_along_the_field": 7.2, "vibrations_that_give_most": [{"frequency_cm-1": 112, "part_pm_per_V": 0.44, "kinetic_energy": "70% on Ba and 14% on O"}, {"frequency_cm-1": 155, "part_pm_per_V": 0.12, "kinetic_energy": "62% on O and 38% on Si"}]}, "r_pm_per_V": {"r22": -1.01}, "electrons_parts_pm_per_V": {"r22": -0.31}, "ions_parts_pm_per_V": {"r22": -0.7}, "refractive_indices_for_light_polarised": {"across c": 1.665, "along c": 1.645}}, "measured": ["Measured: refractive index 1.685 (pabstite, at 589 nm, in the basal plane).", "Measured: refractive index 1.674 (pabstite, at 589 nm, along c)."], "structure": {"cell": {"a": 6.753, "c": 9.888}, "sites": [["Ba", "2a", 0, 0, 0], ["Sn", "2c", "1/3", "2/3", 0], ["Si", "6k", 0.4479, 0.0503, 0.25], ["O", "6k", 0.4173, 0.2774, 0.25], ["O", "12l", 0.0873, 0.41, 0.1144]], "relaxed_in": "r²SCAN", "starting_structure": "a measured one from the Crystallography Open Database"}, "ground_state": {"method": "r²SCAN", "program": "dft", "energy_above_hull_meV_per_atom": 0, "magnetic_order": "none"}, "notes_on_the_results": {"notes": ["The electrons' response keeps r²SCAN's own gap, which is about 4.7 eV on its k-mesh, though a mesh can miss the band edges. The cell is clamped, as above its acoustic resonances, so the part that a piezoelectric strain adds is left out.", "The product n³r is largest for about the same light and field as r.", "The ratio of n³r to the clamped permittivity along the field is largest for about the same light and field as r."]}, "run_times": {"this_property": ["r²SCAN DFPT Raman tensors and χ⁽²⁾ with their ground state (28 atoms, 18 k-points, 48-point k-mesh for the density and further k-points of its own for the field's response): 84 s on 16 vCPUs (AMD EPYC).", "r²SCAN DFPT Γ-point phonons, permittivity and Born charges with their ground state (28 atoms, 48 k-points, further k-points of its own for the field's response): 3.0 min on 4 vCPUs (AMD EPYC 9R45).", "Together these used 34 vCPU-minutes."]}}